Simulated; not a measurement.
{"formula": "AlSiCN", "space_group": "P3m1", "property": "Seebeck coefficient against doping and temperature", "of": {"carriers": "electrons"}, "method": {"name": "Boltzmann equation at a constant relaxation time, on HSE06's bands with spin–orbit coupling, as our own script fitted them to its levels and r²SCAN's", "program": "The DFT code and BoltzTraP2 26.3.1", "known_error": "In our only tests with gaps over 1 eV in r²SCAN, on three oxides and TiCoSb, whose gaps reach 2.2 eV, it fell short of all 14 measured coefficients, typically by a third."}, "notes": ["BoltzTraP2 interpolated the bands from 333 k-points that symmetry leaves distinct, and misses further points near the edges by about 1 meV.", "Each mass is that of one parabolic band with as many electrons and the same conductivity or Seebeck coefficient.", "The values without an axis are for grains of all orientations side by side.", "While one sign of carrier conducts, the coefficient depends on how the relaxation time changes with energy, and not on its length. The second set of values has scattering in proportion to the density of states, which in doped crystals missed measurements by more, nearly always falling short, and sometimes had the wrong sign.", "Doping only moves the Fermi level in the static crystal's bands, which is crude at 10²¹ per cm³. Phonon drag and polarons are left out, and whether the crystal can be so doped or so heated isn't calculated.", "The remaining notes are on the crystal's structure and ground state.", "The gap in r²SCAN is typically 20 to 30% too narrow, by our tests."], "caution": "Some of these results are doubtful; see the notes after them.", "values": {"net_doping_per_cm3": [1e+18, 1e+19, 1e+20, 1e+21], "seebeck_coefficient_microvolt_per_K": {"300 K": [-507, -318, -168, -54], "600 K": [-643, -446, -259, -102], "900 K": [-707, -509, -315, -141]}, "seebeck_coefficient_with_scattering_by_density_of_states_microvolt_per_K": {"300 K": [-391, -201, -69, -36], "600 K": [-529, -334, -163, -65], "900 K": [-612, -415, -230, -92]}, "seebeck_coefficient_by_axis_microvolt_per_K": {"a": {"300 K": [-517, -328, -176, -57], "600 K": [-654, -457, -268, -107], "900 K": [-717, -519, -324, -148]}, "c": {"300 K": [-492, -302, -152, -47], "600 K": [-623, -426, -240, -90], "900 K": [-686, -488, -295, -125]}}, "conductivity_over_relaxation_time_1e18_per_ohm_m_s": {"300 K": [0.066, 0.65, 6.2, 54], "600 K": [0.06, 0.59, 5.8, 53], "900 K": [0.056, 0.56, 5.5, 51]}, "conductivity_over_relaxation_time_by_axis_1e18_per_ohm_m_s": {"a": {"300 K": [0.059, 0.59, 5.9, 57], "600 K": [0.059, 0.59, 5.8, 57], "900 K": [0.057, 0.57, 5.7, 56]}, "c": {"300 K": [0.079, 0.78, 6.9, 46], "600 K": [0.062, 0.61, 5.8, 45], "900 K": [0.052, 0.52, 5.1, 42]}}, "fermi_level_above_the_conduction_band_bottom_eV": {"300 K": [-0.07, -0.01, 0.07, 0.23], "600 K": [-0.23, -0.11, 0.02, 0.22], "900 K": [-0.41, -0.23, -0.04, 0.2]}, "conductivity_mass_in_electron_masses": {"300 K": [0.43, 0.43, 0.45, 0.52], "600 K": [0.47, 0.47, 0.48, 0.54], "900 K": [0.51, 0.51, 0.51, 0.55]}, "seebeck_mass_in_electron_masses": {"300 K": [1.1, 1.2, 1.6, 1.8], "600 K": [1.6, 1.6, 1.7, 1.8], "900 K": [1.7, 1.8, 1.8, 1.9]}, "highest_power_factor_over_relaxation_time_1e10_W_per_m_K2_s": {"300 K": 21, "600 K": 57, "900 K": 100}, "doping_at_that_power_factor_per_cm3": {"300 K": 3e+20, "600 K": 6e+20, "900 K": 1e+21}, "seebeck_coefficient_at_that_power_factor_microvolt_per_K": {"300 K": -111, "600 K": -134, "900 K": -141}, "gap_of_these_bands_eV": 4.4}, "structure": {"cell": {"a": 3.091, "c": 5.022}, "sites": [["Al", "1a", 0, 0, 0], ["Si", "1b", "1/3", "2/3", 0.4894], ["C", "1a", 0, 0, 0.6011], ["N", "1b", "1/3", "2/3", 0.1293]], "relaxed_in": "r²SCAN", "starting_structure": "a calculated one from the Materials Project"}, "ground_state": {"method": "r²SCAN", "program": "dft", "energy_above_hull_meV_per_atom": 38, "magnetic_order": "none"}, "notes_on_the_results": {"notes": ["The bands are r²SCAN's, corrected by a fit to HSE06's own levels at 72 k-points. Near the edges the fit misses a point that is left out of it by about 1 meV, on average.", "The bands have a gap of 4.40 eV, against a gap of 3.88 eV in r²SCAN with spin–orbit coupling.", "Within 0.3 eV of their bottom, the conduction bands have minima at K (2 valleys) and at a point near k = (0.49, 0, 0.36) (6 valleys, 0.06 eV higher). Here k is in the reciprocal axes of the conventional cell. Valleys with a barrier of under 15 meV between them count as one.", "The highest power factor is sought among the dopings of 10¹⁷ to 10²¹ per cm³ that give the coefficient the carriers' own sign, and leave the Fermi level within 0.5 eV of the gap. At 900 K it is still rising at one of those limits."]}, "run_times": {"this_property": ["r²SCAN+SOC single point with band energies, 4 runs (4 atoms, 243 k-points): from 6 s (bands at 24 k-points) to 13 s (bands at 178 k-points) on 4 vCPUs, summing to 42 s.", "Gaussian-process model of a hybrid's correction to the bands, 3 runs: 1 to 2 s each on 4 vCPUs (AMD EPYC), summing to 4 s.", "HSE06+SOC single point with band energies, 2 runs (4 atoms, 144 k-points, light settings): 20 s (bands at 28 k-points) and 20 s (bands at 20 k-points) on 16 vCPUs (AMD EPYC).", "BoltzTraP2, band interpolation and Boltzmann transport (4 atoms, 10 bands, 333 irreducible k-points): 15 s on 4 vCPUs (AMD EPYC).", "BoltzTraP2, band interpolation and search for valleys (4 atoms, 10 bands, 333 irreducible k-points): 9 s on 4 vCPUs (AMD EPYC).", "Together these used 15 vCPU-minutes."]}}